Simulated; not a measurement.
{"formula": "Ni5AlSi2", "space_group": "Pbam", "property": "relaxed structure and formation energy", "method": {"name": "r²SCAN", "program": "dft", "known_error": "On alloys and other crystals with few anions or none in our tests, it missed measured formation enthalpies by 0.05 eV per atom and volumes by 1.5% on average. Its competing phases and elements may have used any of our builds. Put on one zero, their energies agreed within 0.13 meV per atom in nine of ten, but about one magnetic run in fifty ended in another state."}, "notes": ["A learned potential took the relaxation's first steps, and DFT finished it. No distortion of lower symmetry was looked for, except any that an order of spins or orbitals brings, so the crystal may be unstable against one.", "The hull is built from a list of measured and predicted phases of these elements, in the same method. Most of those were relaxed by a learned potential and then loosely by DFT, which in a few left the potential's cell as it was.", "In our tests the cohesive energies of 22 transition metals missed by 0.4 eV per atom on average, and a compound carries its elements' errors in proportion.", "The states at the Fermi level are averaged over about 0.1 eV.", "A label such as Ni1 counts that element's sites, in the structure's order.", "The formation energy is relative to ferromagnetic fcc Ni, fcc Al and diamond Si.", "Our list of phases has no other structure of this formula, so none was compared."], "values": {"formation_energy_eV_per_atom": -0.486, "energy_above_hull_meV_per_atom": 80, "cohesive_energy_eV_per_atom": 5.01, "band_gap_eV": 0.0, "states_at_fermi_level_per_eV_per_atom": 0.48, "unenhanced_sommerfeld_coefficient_mJ_per_K2_per_mol_of_atoms": 1.14, "density_g_per_cm3": 7.21, "volume_Å3_per_atom": 10.84, "magnetic_order": "none", "dimensions_of_bonding": 3, "is_polar": false, "nearest_neighbours_Å": {"Ni–Si": 2.36, "Ni–Al": 2.38}, "neighbours": {"Ni1": "2 Al at 2.46 Å, 4 Si at 2.46 Å and 6 Ni at 2.53 Å [cuboctahedron]", "Ni2": "1 Al at 2.40 Å, 4 Si (2 at 2.42 and 2 at 2.45 Å) and 7 Ni at 2.46 to 2.56 Å [cuboctahedron]", "Ni3": "4 Si at 2.36 to 2.58 Å, 2 Al at 2.38 Å and 6 Ni (2 at 2.53, 2 at 2.55 and 2 at 2.56 Å) [cuboctahedron]", "Al": "8 Ni (4 at 2.38, 2 at 2.40 and 2 at 2.46 Å) and 4 Si at 2.71 Å [cuboctahedron]", "Si": "10 Ni at 2.36 to 2.58 Å and 2 Al at 2.71 Å [cuboctahedron]"}, "shortest_distances_of_other_pairs_Å": {"Si–Si": 3.28, "Al–Al": 3.6}, "lowest_mixture_of_other_formulas": [{"formula": "Ni2Si", "space_group": "Pnma", "share_of_atoms": 0.75, "formation_energy_eV_per_atom": -0.529, "structure_is_from": "the Materials Project"}, {"formula": "NiAl", "space_group": "Pm-3m", "share_of_atoms": 0.25, "formation_energy_eV_per_atom": -0.676, "structure_is_from": "the Materials Project"}], "energy_above_that_mixture_meV_per_atom": 80}, "structure": {"cell": {"a": 4.914, "b": 9.811, "c": 3.599}, "sites": [["Ni", "2a", 0, 0, 0], ["Ni", "4g", 0.0482, 0.257, 0], ["Ni", "4h", 0.2193, 0.6151, 0.5], ["Al", "2c", 0, 0.5, 0], ["Si", "4h", 0.1969, 0.8606, 0.5]], "relaxed_in": "r²SCAN", "before_relaxation": {"source": "a calculated one from the Alexandria database", "space_group": "Pbam", "cell": {"a": 4.961, "b": 9.88, "c": 3.657}, "sites": [["Ni", "2a", 0, 0, 0], ["Ni", "4g", 0.0567, 0.2578, 0], ["Ni", "4h", 0.215, 0.6142, 0.5], ["Al", "2c", 0, 0.5, 0], ["Si", "4h", 0.1917, 0.86, 0.5]]}}, "notes_on_the_results": {"notes": ["No lower state came from starting with parallel or opposed spins."]}, "run_times": {"relaxation_and_ground_state": ["The learned potential PET-OMat, first guess at the structure, which DFT may not use (16 atoms): 11 s on 4 vCPUs (AMD EPYC).", "r²SCAN single point, 2 runs (16 atoms): 14 s (180 k-points, light settings) and 25 s (60 k-points, spin-polarised) on 4 vCPUs (Intel Xeon).", "r²SCAN single point, 11 runs (16 atoms): from 7 s to 18 s (both of those: 180 k-points, spin-polarised, light settings) on 16 vCPUs, summing to 2.4 min.", "r²SCAN relaxation (16 atoms, 216 k-points, 6 steps): 20 s on 16 vCPUs (AMD EPYC).", "r²SCAN single point with band energies (16 atoms, 252 k-points, bands at 240 k-points): 14 s on 16 vCPUs (Intel Xeon).", "Together these used 51 vCPU-minutes."]}}